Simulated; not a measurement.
{"formula": "Mg3Se2S", "space_group": "Cc", "property": "point defect", "of": {"defect": "Se on S's site"}, "method": {"name": "DD-RSH-CAM supercell at one k-point, with the atoms held where r²SCAN+rVV10 left them after a search in PBEsol, and corrected for its size", "program": "VASP 6.6.1, with our DFT code for the band gap and the permittivities, and pydefect 0.10.1 for the correction", "known_error": "This sort of defect wasn't checked systematically, but donors' levels deeper than 0.1 eV were 0.4 eV from measured ones on average, and anion vacancies' 0.2 eV."}, "notes": ["Charges from +2 to −2 were calculated, in a supercell of 48 atoms whose images lie 10.9 Å apart. There, at one mean-value k-point, away from Γ, VASP relaxed 18 defect structures with PBEsol, and then, with r²SCAN+rVV10, the best at each charge that the defect held. A relaxation stops, often at its first step in the second functional, once it is predicted to gain under 4 meV more in the first or 8 meV in the second, and that gain is counted. One that runs out of steps may have up to 50 meV left. The size correction (after Kumagai and Oba) uses a static permittivity of 6.5.", "VASP then ran DD-RSH-CAM on four of the defect's structures and on the perfect cell, with the atoms held. Those are the states that were stable in r²SCAN or might become so, and the hybrid hasn't tested any other charge. The valence-band top is the perfect cell's highest level, moved by r²SCAN's step from its k-point to the true top, and the gap of 4.8 eV is DD-RSH-CAM's by our DFT code. DD-RSH-CAM's share of exact exchange falls from 100% at short range to 24% at long range, which is the inverse of the crystal's electronic permittivity, and is half way between at 0.4 Å.", "An electron that might trap itself beside it wasn't sought. Only the nearest neighbours are listed, so longer bonds may be left out.", "The remaining notes are on the crystal's structure and ground state.", "The gap in r²SCAN+rVV10 is typically 20 to 30% too narrow, by our tests."], "caution": "Some of these results are doubtful; see the notes after them.", "values": {"host_band_gap_eV": 4.81, "stable_charges": null, "transition_levels": [{"charges": "+2/0", "above_valence_band_eV": null, "below_conduction_band_eV": null}]}, "structure": {"cell": {"a": 7.143, "b": 12.379, "c": 7.138, "beta": 109.4}, "sites": [["Mg", "4a", 0, 0.0774, 0], ["Mg", "4a", 0.0032, 0.2436, 0.5133], ["Mg", "4a", 0.0176, 0.4162, 0.0138], ["Se", "4a", 0.3811, 0.0839, 0.1337], ["Se", "4a", 0.3824, 0.2525, 0.6336], ["S", "4a", 0.3818, 0.4186, 0.1342]], "relaxed_in": "r²SCAN+rVV10", "starting_structure": "a calculated one from the Alexandria database"}, "ground_state": {"method": "r²SCAN+rVV10", "program": "our DFT code", "energy_above_hull_meV_per_atom": 39, "magnetic_order": "none"}, "notes_on_the_results": {"notes": ["The study in r²SCAN has these doubts. A hole traps itself beside it by 0.21 eV, and in the perfect crystal by perhaps 0.17 eV, so the defect hardly binds it, and the energy and levels at a charge of +1 aren't counted. The hybrid ran only on its structures, so a level beside a charge of +1 isn't settled here either.", "As the Fermi level rises through the gap, the defect's charge seems to go from +2 to 0. (+2/0) isn't settled, and came out 0.34 eV above the valence-band top and 4.47 eV below the conduction-band bottom. It takes more than one electron at once (negative U), and there the charge +1 lies 0.11 eV higher. No negative state was found to be stable in the gap (though the crossing (0/−2) lies only 0.47 eV inside the conduction band).", "Counting from the valence-band top, the study from r²SCAN+rVV10's energies, in HSE06's gap of 3.8 eV, has (+1/0) at 0.21 eV. That puts (+1/0) 3.64 eV below HSE06's conduction-band bottom. That study's energy at a charge of +1 isn't plain r²SCAN's, whose self-interaction tends to spread a carrier. The trapped hole's energy is taken from its orbital, as calculated in the same structure without that carrier. Not all of that study's levels are settled.", "At a charge of 0, it has 4 Mg at 2.55 Å, where S had 4 Mg at 2.46 Å. At a charge of +2, it has 1 S at 2.29 Å and 3 Mg at 2.65 to 2.69 Å, where S had 4 Mg at 2.46 Å (of which 1 Mg is now 3.78 Å away), and lies 0.9 Å off the site, and one S atom has moved 1.1 Å towards the defect's site."]}, "run_times": {"this_property": ["Our DFT code, r²SCAN DFPT permittivity and Born charges with their ground state (12 atoms, 36 k-points, further k-points of its own for the field's response): 87 s on 4 vCPUs (Intel Xeon Platinum 8259CL).", "Our DFT code, RPA@r²SCAN dielectric matrix at one q-point with its ground state (12 atoms, 3 k-points, 1,242 empty bands, 150 eV screening cutoff): 40 s on 16 vCPUs (AMD EPYC).", "Our DFT code, DD-RSH-CAM single point (12 atoms, 3×3×3 k-mesh): 36 s on 16 vCPUs (AMD EPYC).", "Our DFT code, DD-RSH-CAM's screened stand-in single point with band energies (12 atoms, 3×3×3 k-mesh, bands at 3 k-points): 75 s on 16 vCPUs (AMD EPYC).", "Our DFT code, r²SCAN single point (12 atoms, 36 k-points): 11 s on 4 vCPUs (Intel Xeon Platinum 8488C).", "Our DFT code, r²SCAN single point (12 atoms, 135 k-points): 3 s on one H100 GPU.", "Our DFT code, r²SCAN single point with band energies, 3 runs (12 atoms): from 11 s (36 k-points, bands at 13 k-points) to 34 s (36 k-points, bands at 78 k-points) on 4 vCPUs, summing to 62 s.", "Our DFT code, HSE06 single point with band energies (12 atoms, 3×3×3 k-mesh, bands at 3 k-points): 65 s on 16 vCPUs (AMD EPYC).", "Our DFT code, r²SCAN DFPT Γ-point phonons, permittivity and Born charges with their ground state (12 atoms, 36 k-points, further k-points of its own for the field's response): 52 s on 16 vCPUs (AMD EPYC).", "pydefect, finite-size charge corrections, 25 runs: 2 to 4 s each on 4 vCPUs, summing to 69 s.", "Its runs, timed or not, include those on the perfect crystal, and the semilocal search for the defect's structures."]}}